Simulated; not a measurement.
{"property": "capture of carriers at a defect's level", "host": "wurtzite GaN", "formula": "GaN", "space_group": "P6_3mc", "defect": "Ca on a site of Ga next to Si on a site of Ga", "symbol": "Ca_Ga–Si_Ga", "level": "(+1/0)", "series": ["Capture at the levels of Ca_Ga–Si_Ga in wurtzite GaN", "Capture at the (+1/0) level of Ca_Ga in wurtzite GaN, alone and with a neighbouring defect", "Capture at the (+1/0) level of Si_Ga in wurtzite GaN, alone and with a neighbouring defect"], "method": "Every value is calculated by DFT, and not measured, in our plane-wave PAW DFT code. Each is under its method's name: the screened hybrid HSE06; DD-r²SCAN, which is r²SCAN with a share of 1/ε∞ = 0.184 of unscreened exact exchange; the middle-range hybrid HISS; or plain r²SCAN, whose gap is too narrow. The cell has 156 sites, on r²SCAN's lattice, with one mean-value k-point and smooth cutoffs centred on 480 eV (HSE06 and HISS) and 510 eV (DD-r²SCAN and r²SCAN). Each charge's start came from a search of many sites, shapes and spins in r²SCAN and HSE06, on an earlier build. HSE06 relaxed those starts. To find two states that a downhill path joins, one charge's structure is then given the other charge and relaxed. Each method relaxed both states at those spins, and followed each along the line through the minima, with closed shells kept unpolarised. Lower electronic states were searched for at both minima's structures, and not at the other points. The points take a looser SCF tolerance than the default, which moved a test's energy by under 0.2 meV. Where the carrier leaves its orbital on the defect, the difference of the two curves is extended as a straight line. Levels have Kumagai and Oba's correction (Phys. Rev. B 89, 195205), and count from that method's own band edges. The ions beyond the cell are added, as a second vibration that a point charge displaces, to the relaxation energies, Huang–Rhys factors, light, barriers and cross-sections. Cross-sections follow Alkauskas, Yan and Van de Walle (Phys. Rev. B 90, 075202), on each method's anharmonic curves. All take HSE06's electron–phonon coupling with the bands within 26 meV of the edge, uncorrected for the cell's charge, and a point charge's Sommerfeld factor at HSE06's harmonic mean mass. That analysis is by our own code. There is no spin–orbit coupling, dispersion term, vibrational entropy or narrowing of the gap by vibrations.", "lab_check": {"result": "This kind missed most of the marks that were set before it was compared with measurements. Only its levels passed. The figures are HSE06's, mostly for Si, Ge and GaN, and no gate oxide or silicon nitride was checked.", "levels": "Passed in HSE06 and DD-r²SCAN, and missed in the other two. 55 of 57 were found, and missed by 0.13 eV on average (10% of the gap), and by up to 0.67. DD-r²SCAN's missed by 0.13, HISS's by 0.18 and r²SCAN's by 0.28. Differences within a host missed by 0.14 eV, which is 90% of their mean size, though those over 0.2 eV had the right sign in 93% of pairs. The only three in oxides (Ga₂O₃ and ZnO) were all about 0.4 eV too shallow (34 to 71% of their depth). HSE06's gaps of GaN and AlN are 8% too narrow, and the other hybrids' 5 to 16% too wide. Oxides' gaps may be further off.", "relaxation_energies": "Missed. 20 were too large by 0.17 eV on average (53% of the measured mean), as an offset and not a factor, and the other hybrids' were larger still. In GaN about 0.07 eV of that comes from how the measured ones are defined. Changes within a host were good to 28%, and those over 0.1 eV had the right sign in 96% of pairs. Ten phonon energies were 37% too low, largely as they leave out the ions beyond the cell.", "light": "Missed. All 16 energies were too low, by 0.45 eV on average (17%; DD-r²SCAN's missed by 12% and HISS's by 11%) and by up to 1.3 in ZnO, though changes over 0.2 eV within a host all had the right sign. Ten widths in GaN were within 11% on average, but their order was unreliable.", "cross_sections": "Missed badly. 30 of 44 got a value. The 16 that release under three times their relaxation energy were off by a median factor of 10, and by up to 10⁵. The other 14 were off by a median factor of about 6,000, and by up to 10¹⁰ or more, nearly all too low, as were all 7 at attractive centres.", "barriers": "Missed. The cross-sections' own had a value for only 11, which missed by 0.02 eV on average, or as much as their size. Of the 16 classical barriers on the curves, 8 were under 0.1 eV, and the rest were 0.12 to 2.3 eV. So a high barrier or a small cross-section here doesn't show that the real capture is slow."}, "known_error": "A random sample, of 69 levels of 25 defects, was repeated in HSE06 in a cell about twice as large, at one k-point. In gaps over 2 eV the levels moved by 0.3% of the gap on average, the relaxation energies by 1.5% of their mean and the barriers by 5% of theirs. In narrower gaps those were 1.3%, 7% and 27%, the last mostly in a few cases. Cross-sections typically moved under twofold, but at worst by over 10⁵ (in Ge). By the later, fuller set of those repeats, about one in nine distances between the minima, and one in seven Huang–Rhys factors, moved by 10% or more. Searching 26 crossings in all coordinates changed their barriers by about 20% of their mean, and lowered 5 by over 0.1 eV. In a small cell, VASP's HSE06 repeated 172 sums of the two relaxation energies to 0.3% of their mean in the wider gaps, and to 0.5% in the narrower. In one more it ended in another electronic state, and was 55% higher. A barrier that rests on an extended curve is rough. Searching 61 defects again, with three times the random moves, found a lower state at 7 of their 183 stable charges (4%).", "definitions": "Q is the mass-weighted distance along the straight line from the higher charge's minimum (x = 0) to the lower's (x = 1). A charge's relaxation energy is its energy at the other's structure above its own minimum. Its phonon energy is from the cell's curvature along Q about that minimum, and its Huang–Rhys factor counts the phonons in its relaxation. A barrier on the curves is the least classical energy at which the two states meet, with the carrier at its band's edge. Tunnelling or a crossing off the line can make a real activation energy far lower, and a repulsive centre's field adds to it. Marcus's is (released − λ)²/4λ, for the mean relaxation energy λ, where the two are within twofold. A capture is inverted if it releases more than the final charge's relaxation energy. Light's energies are vertical ones, between the level and that band's edge. They're given where they lie in the gap and both charges keep the carrier on the defect, and don't show that it glows. A width is at half height, for a Gaussian. It takes one vibration along the line for all those in the cell, and so is narrower than they would give wherever soft and stiff ones both take part. A cross-section is for direct capture by many phonons alone, into one final structure, and is the coefficient over √(3kT/m), with the density-of-states mass. It leaves out capture through excited or hydrogen-like states, other vibrations, Auger capture and light, so a real one can be far larger. The carrier is taken to be in its band, though many oxides trap holes by themselves. A host's atom between the sites, with an empty site beside it, has sometimes just swung aside by about 1 Å, with its bonds whole. A small v is a vacancy.", "notes_with_values_in_HSE06_unless_they_name_another_method": ["Some of these results are doubtful; see the notes after them."], "band_gap_eV": {"HSE06": 3.21, "DD-r²SCAN": 3.69, "HISS": 4.06, "r²SCAN": 2.36}, "level_above_valence_band_eV": {"HSE06": 0.22, "DD-r²SCAN": 0.51, "HISS": 0.58, "r²SCAN": -0.12}, "distance_between_the_minima_u½Å": {"HSE06": 1.9, "DD-r²SCAN": 1.95, "HISS": 2.0, "r²SCAN": 0.94}, "longest_move_of_an_atom_Å": {"HSE06": 0.14, "DD-r²SCAN": 0.14, "HISS": 0.13, "r²SCAN": 0.08}, "part_of_each_relaxation_energy_from_ions_beyond_the_cell_eV": 0.14, "states": [{"charge": 1, "net_spin_μB": 1, "structure_in_HSE06": "One Ca lies on a 4-fold site of Ga, with 4 N at 2.20 to 2.26 Å. One Si lies on a 4-fold site of Ga, with 4 N at 1.73 to 1.80 Å. Those two atoms are 3.30 Å apart.", "relaxation_is_a_rough_one_from_an_extended_curve_in": "HSE06, DD-r²SCAN and r²SCAN", "relaxation_energy_eV": {"HSE06": 0.5, "DD-r²SCAN": 0.58, "HISS": 0.7, "r²SCAN": 0.2}, "phonon_energy_meV": {"HSE06": 31, "DD-r²SCAN": 32, "HISS": 34, "r²SCAN": 20}, "Huang_Rhys_factor": {"HSE06": 13.0, "DD-r²SCAN": 15.0, "HISS": 18.0, "r²SCAN": 4.6}}, {"charge": 0, "net_spin_μB": 0, "structure_in_HSE06": "One Ca lies on a 4-fold site of Ga, with 4 N at 2.21 to 2.26 Å. One Si lies on a 4-fold site of Ga, with 4 N at 1.72 to 1.80 Å. Those two atoms are 3.24 Å apart.", "relaxation_energy_eV": {"HSE06": 0.64, "DD-r²SCAN": 0.68, "HISS": 0.76, "r²SCAN": 0.25}, "phonon_energy_meV": {"HSE06": 35, "DD-r²SCAN": 35, "HISS": 37, "r²SCAN": 32}, "Huang_Rhys_factor": {"HSE06": 16.0, "DD-r²SCAN": 17.0, "HISS": 18.0, "r²SCAN": 4.9}}], "electron_capture": {"reaction": "Ca_Ga–Si_Ga(+1) + e⁻ → Ca_Ga–Si_Ga(0)", "centre": "attractive", "energy_released_eV": {"HSE06": 2.99, "DD-r²SCAN": 3.18, "HISS": 3.48, "r²SCAN": 2.48}, "barrier_rests_on_an_extended_curve_in": "r²SCAN", "barrier_on_the_curves_eV": {"HISS": "over 2.5", "r²SCAN": "2.3 to over 2.5, by where the extension begins"}, "Marcus's_barrier_eV": {"HSE06": "over 2.5", "DD-r²SCAN": "over 2.5", "HISS": "over 2.5", "r²SCAN": "over 2.5"}, "emitted_light_eV": {"HSE06": 2.35, "DD-r²SCAN": 2.5, "HISS": 2.72, "r²SCAN": 2.23}, "its_width_at_0_K_eV": {"HSE06": 0.41, "DD-r²SCAN": 0.42, "HISS": 0.44, "r²SCAN": 0.32}, "doubts_on_the_cross_section": "In HSE06 the capture releases over three times its relaxation energy, where one vibration gives far too little, and other routes usually take over. The coupling along the line is very weak, as it is where symmetry forbids it, so other vibrations, or a band just past the edge, may carry the capture. An attractive centre often captures much faster through its hydrogen-like states.", "direct_multiphonon_cross_section_at_300_K_cm²": {"HSE06": "under 1e-24", "DD-r²SCAN": "under 1e-24", "HISS": "under 1e-24"}, "in_HSE06": {"coupling_eV_per_u½Å": 0.0026, "coupling_taken_at": "Ca_Ga–Si_Ga(+1)", "Sommerfeld_factor_at_300_K": 7.4}}, "hole_capture": {"reaction": "Ca_Ga–Si_Ga(0) + h⁺ → Ca_Ga–Si_Ga(+1)", "centre": "neutral", "energy_released_eV": {"HSE06": 0.22, "DD-r²SCAN": 0.51, "HISS": 0.58, "r²SCAN": -0.12}, "barrier_rests_on_an_extended_curve_in": "DD-r²SCAN", "barrier_on_the_curves_eV": {"HSE06": 0.05, "DD-r²SCAN": 0.0, "HISS": 0.01}, "Marcus's_barrier_eV": {"HSE06": 0.05, "DD-r²SCAN": 0.01, "HISS": 0.01, "r²SCAN": 0.13}, "absorbed_light_that_frees_the_carrier_eV": {"HSE06": 0.86, "DD-r²SCAN": 1.19, "HISS": 1.34, "r²SCAN": 0.13}, "direct_multiphonon_cross_section_at_300_K_cm²": {"HSE06": 4.9e-15, "DD-r²SCAN": 2.8e-14, "HISS": 2.4e-14, "r²SCAN": 1.6e-17}, "its_range_among_the_hybrids_in_decades": 0.8, "in_HSE06": {"coupling_eV_per_u½Å": 0.048, "coupling_taken_at": "Ca_Ga–Si_Ga(+1)", "Sommerfeld_factor_at_300_K": 1.0, "coefficient_at_300_K_cm³_per_s": 4.9e-08, "cross_section_cm²": {"150 K": 5e-15, "450 K": 4.8e-15}, "its_activation_energy_near_300_K_eV": 0.0}}, "agreement_between_methods": {"the_level_lies": {"in the gap's lower half": "HSE06, DD-r²SCAN and HISS", "outside the gap": "r²SCAN"}, "the_lower_barrier_on_the_curves_is": {"the hole's": "HSE06, DD-r²SCAN and HISS"}, "the_electron's_capture_is": {"inverted": "HSE06, DD-r²SCAN, HISS and r²SCAN"}, "the_hole's_capture_is": {"not inverted": "HSE06, DD-r²SCAN, HISS and r²SCAN"}, "range_of_λ_among_the_hybrids_as_percent_of_its_mean": 25}, "atoms_in_HSE06": {"orbital_that_takes_the_carrier": "By Löwdin's projections at x = 0.5 and one k-point, which can make like atoms differ, it has 60% on N7 (mostly p), 6% on N9 (mostly p) and 6% on N10 (mostly p), and 6% on the half of the atoms that is furthest from the defect.", "bonds_and_near_distances_that_change_most_Å_from_+1_to_0": ["Ga1–N7 1.982 → 1.893", "N7–Ga2 1.958 → 1.883", "Ga3–N7 1.958 → 1.885", "N8–Ca1 3.015 → 3.081", "N7–Ca1 2.258 → 2.208", "N8–Ga1 1.944 → 1.984"], "columns": "atom | place at x = 0, in Å from the defect's middle | move to x = 1, in Å | moments at x = 0 and 1, in μB | Bader charges likewise", "nearest_atoms": ["Ca1 | -0.84 -1.42 -0.05 | 0.07 0.03 0.05 | 0.06 0.00 | 1.48 1.47", "Si1 | 0.84 1.42 0.05 | 0.00 0.01 -0.01 | 0.00 0.00 | 3.12 3.12", "N1 | -0.61 0.75 -0.58 | 0.00 0.03 -0.01 | 0.01 0.00 | -2.00 -2.00", "N2 | 0.88 3.11 -0.51 | 0.01 0.01 0.00 | 0.00 0.00 | -1.92 -1.92", "N3 | 2.29 0.53 -0.52 | 0.00 0.00 0.00 | 0.00 0.00 | -1.92 -1.92", "N4 | 0.84 1.37 1.85 | 0.00 0.00 0.00 | 0.00 0.00 | -1.92 -1.92", "N5 | 1.02 -2.43 -0.63 | 0.04 -0.02 -0.02 | 0.01 0.00 | -1.73 -1.74", "N6 | -0.76 -1.41 2.18 | 0.01 0.00 0.05 | 0.00 0.00 | -1.74 -1.74", "N7 | -2.70 -2.52 -0.70 | 0.12 0.07 0.04 | 0.67 0.00 | -1.32 -1.74", "N8 | -0.76 -1.39 -3.07 | 0.01 0.00 -0.02 | 0.01 0.00 | -1.69 -1.69", "Ga1 | -2.40 -2.35 -2.65 | 0.00 0.00 0.11 | 0.02 0.00 | 1.68 1.68", "Ga2 | -4.06 -1.37 0.11 | 0.07 -0.06 -0.04 | 0.02 0.00 | 1.67 1.68", "Ga3 | -2.38 -4.28 0.10 | -0.02 0.09 -0.04 | 0.02 0.00 | 1.68 1.68", "N9 | -5.58 -2.33 -0.58 | -0.02 0.01 0.01 | 0.06 0.00 | -1.66 -1.69", "N10 | -3.98 -5.11 -0.58 | 0.00 -0.02 0.01 | 0.05 0.00 | -1.66 -1.69"]}, "curves_in_HSE06": {"columns": "x | Q in u½Å | the cell's energy in eV above its own minimum, of Ca_Ga–Si_Ga(+1) | of Ca_Ga–Si_Ga(0). Brackets mark a point that the curve leaves out, as one charge's electrons are changing their state there or before it, and a dash one that wasn't obtained.", "points": ["-2.51 | -4.77 | 2.586 | 5.336", "-1.82 | -3.47 | 1.391 | 3.597", "-1.19 | -2.26 | 0.598 | 2.241", "-0.59 | -1.12 | 0.147 | 1.219", "0.00 | 0.00 | 0.000 | 0.497", "0.25 | 0.48 | 0.026 | 0.283", "0.50 | 0.95 | 0.099 | 0.127", "0.75 | 1.43 | 0.208 | 0.032", "1.00 | 1.90 | (0.317) | 0.000", "1.53 | 2.90 | (0.513) | 0.144", "2.07 | 3.93 | – | 0.605", "2.61 | 4.97 | – | 1.403", "3.19 | 6.06 | – | 2.601"]}, "host_crystal": {"primitive_cell_Å": ["3.1839 0.0000 0.0000", "-1.5920 2.7574 0.0000", "0.0000 0.0000 5.1846"], "supercell_matrix": [[3, -1, 1], [-2, -3, 2], [1, -2, -2]], "nearest_image_Å": 12.6, "means_over_directions_in_r²SCAN": {"optical_permittivity": 5.43, "static_permittivity": 9.95, "mean_longitudinal_optical_phonon_meV": 91}, "masses_of_one_band_and_valley_in_HSE06": {"electron": {"density_of_states": 0.2, "harmonic_mean": 0.2}, "hole": {"density_of_states": 1.4, "harmonic_mean": 0.51}}}, "notes_on_the_results": {"notes_with_values_in_HSE06_unless_they_name_another_method": ["In r²SCAN the level lies outside the gap, so one of the two charges would give up its carrier to a band."]}, "run_times": ["HSE06 relaxation and search for lower electronic states in our DFT code, 3 runs (156 atoms): 27 to 39 s each on one H100.", "HSE06 in our DFT code: both charges' relaxations, the points of both curves, and the searches for lower electronic states (156 atoms): 169 s on one H100.", "HSE06 relaxation of the perfect supercell, and band edges in the primitive cell, in our DFT code (156 atoms): 19 s on one H200.", "HSE06 electron–phonon couplings with the band edges in our DFT code (156 atoms): 116 s on one H100.", "DD-r²SCAN in our DFT code: both charges' relaxations, the points of both curves, and the searches for lower electronic states (156 atoms): 196 s on one H100.", "DD-r²SCAN relaxation of the perfect supercell, and band edges in the primitive cell, in our DFT code (156 atoms): 17 s on one H200.", "HISS in our DFT code: both charges' relaxations, the points of both curves, and the searches for lower electronic states (156 atoms): 225 s on one H100.", "HISS relaxation of the perfect supercell, and band edges in the primitive cell, in our DFT code (156 atoms): 28 s on one H200.", "r²SCAN in our DFT code: both charges' relaxations, the points of both curves, and the searches for lower electronic states (156 atoms): 867 s on 32 vCPUs (AMD EPYC 9755).", "r²SCAN relaxation of the perfect supercell, and band edges in the primitive cell, in our DFT code (156 atoms): 12 s on one H200."]}